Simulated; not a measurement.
{"formula": "Ba3ScSb2O9", "space_group": "P-3m1", "property": "Mössbauer parameters", "of": {"nucleus": "121Sb"}, "method": {"name": "r²SCAN", "program": "dft", "known_error": "In our tests its isomer shifts missed 16 measured ones by 0.5 mm/s on average, and its quadrupole couplings missed 83 measured ones of various elements, three of them Sb's, by 10% in the median."}, "notes": ["The parameters are for atoms at rest. Velocities are for the γ ray of 37.13 keV. The coupling is eQVzz, for the ground level's tabulated quadrupole moment Q of −543 mb (Stone, IAEA, INDC(NDS)-0833, 2021).", "The isomer shift is against InSb, from the density at the nucleus by a straight line that is fitted to the measured shifts of 16 sites. In our tests that line put InSb itself at +0.47 mm/s, and not at zero. How well it ranks similar crystals hasn't been tested.", "Spin–orbit coupling is left out, which can move the gradients at and beside Sb. In our tests it moved some heavy elements' by next to nothing, and Bi's in Bi₂Se₃ by over half."], "caution": "The crystal's structure or ground state is in some doubt; see the notes after the results.", "values": {"sites": {"Sb": {"isomer_shift_mm_per_s": 2.65, "quadrupole_coupling_mm_per_s": 1.78, "Vzz_1e21_V_per_m2": -4.06, "asymmetry": 0, "Vzz_axis": "along c"}}}, "structure": {"cell": {"a": 5.879, "c": 7.192}, "sites": [["Ba", "1a", 0, 0, 0], ["Ba", "2d", "1/3", "2/3", 0.3335], ["Sc", "1b", 0, 0, 0.5], ["Sb", "2d", "1/3", "2/3", 0.8271], ["O", "3e", 0.5, 0, 0], ["O", "6i", 0.1701, 0.8299, 0.669]], "relaxed_in": "r²SCAN", "starting_structure": "a calculated one from the Alexandria database"}, "ground_state": {"method": "r²SCAN", "program": "dft", "energy_above_hull_meV_per_atom": 60, "magnetic_order": "none"}, "notes_on_the_results": {"notes": ["By Löwdin's projections, Sb's valence shell holds 1.16 s and 1.78 p electrons, of which the p orbital along the axis of Vzz holds 0.61 electrons, and the two across it 0.59 each on average. These counts move charge from anions to cations, so they compare only between sites with like neighbours, and to about 0.03 electron. In our tests an imbalance of under 0.2 electron followed the gradient poorly. In a few test crystals an s electron was worth about −19 mm/s of shift, and a p electron +1.", "The remaining notes are on the crystal's structure and ground state.", "The ground state's Fermi level lies about 1.7 eV above a gap of about 1.4 eV, with 1 electron between them for every 15 atoms.", "By the formula's charges, its Sb has a partly filled s shell, so in the real crystal those ions may split into two valences and open a gap. In our tests BaBiO₃, SrBiO₃ and BiO₂ were metals with one Bi site, but had gaps in lower forms with two."]}, "run_times": {"this_property": ["r²SCAN single point with electric field gradients, 2 runs (15 atoms): 7 s (525 k-points) and 9 s (972 k-points) on 16 vCPUs (AMD EPYC).", "r²SCAN single point (15 atoms, 525 k-points): 10 s on 16 vCPUs (AMD EPYC).", "Together these used 6.9 vCPU-minutes."]}}